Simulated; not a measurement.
{"formula": "Rb3Ce2CrS6", "space_group": "C2/m", "property": "band gap", "method": {"name": "HSE06, without phonons or spin–orbit coupling", "program": "dft", "known_error": "In our tests on 44 magnetic insulators of 3d metals, HSE06 missed the measured gap, mostly an edge of absorption, by 0.7 eV on average, and was usually too wide."}, "notes": ["The least direct gap is taken within one spin.", "HSE06 can open a false gap in a magnetic chalcogenide, pnictide or intermetallic compound of V, Cr, Fe, Co or Ni that is really a metal, or make a real gap far too wide: in one of our tests three times the measured one.", "Coordinates of k are in the reciprocal axes of the conventional cell.", "The remaining notes are on the crystal's structure and ground state.", "r²SCAN leaves the 4f electron of trivalent Ce at the Fermi level, which can make an insulator a metal. A partly filled 4f shell has several states in r²SCAN, and a calculation can end in one that is up to 0.1 eV per atom above the lowest.", "r²SCAN+rVV10 can choose the wrong magnetic order, or give one to a crystal that really has none."], "caution": "The crystal's structure or ground state is in some doubt; see the notes after the results.", "structure": {"cell": {"a": 7.008, "b": 12.134, "c": 7.937, "beta": 107.2}, "sites": [["Rb", "2a", 0, 0, 0], ["Rb", "4g", 0, 0.3275, 0], ["Ce", "4h", 0, 0.1662, 0.5], ["Cr", "2d", 0, 0.5, 0.5], ["S", "4i", 0.2654, 0, 0.6912], ["S", "8j", 0.2122, 0.3507, 0.6886]], "relaxed_in": "r²SCAN+rVV10", "starting_structure": "a calculated one from the Alexandria database"}, "values": {"band_gap_eV": 2.46, "gap_type": "indirect", "valence_top_at": "Γ", "conduction_bottom_at": "zone-boundary point k = (0, 1, 0)", "least_direct_gap_eV": 2.49, "least_direct_gap_at": "zone-boundary point k = (0, 1, 0)"}, "ground_state": {"method": "r²SCAN+rVV10", "program": "dft", "energy_above_hull_meV_per_atom": 76, "band_gap_eV": 0.15, "magnetic_order": "ferromagnetic", "kind_of_order_is_decided_in_this_method": false}, "notes_on_the_results": {"notes": ["Both edges belong to the majority spin.", "HSE06 was started in more than one way, since it can stay in whichever state of an open shell it begins with.", "The run that is given began from a filling of the orbitals that a search in PBEsol+U had found, with a U on the d or f orbitals in its semilocal first stage alone.", "It ends 6.8 meV per atom below the state that HSE06 reaches from r²SCAN+rVV10's moments alone, on the same structure.", "The remaining notes are on the crystal's structure and ground state.", "The magnetic order is undecided, since the lowest states are too close to rank with confidence."]}, "run_times": {"this_property": ["HSE06 single point with band energies, 2 runs (12 atoms, 3×3×3 k-mesh, bands at 9 k-points, spin-polarised): 13 to 16 min each on 16 vCPUs (Intel Xeon).", "PBEsol+U single point (12 atoms, 8 k-points, spin-polarised): 52 s on 4 vCPUs (Intel Xeon).", "PBEsol+U single point (12 atoms, 8 k-points, spin-polarised): 9 s on 16 vCPUs (Intel Xeon).", "PBEsol+U search for the lowest filling of the orbitals (12 atoms, 8 k-points, spin-polarised, light settings): 29 s on 4 vCPUs (Intel Xeon).", "Together these used 7.7 vCPU-hours."]}}